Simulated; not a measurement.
{"formula": "LaAl2AmO6", "space_group": "Imm2", "property": "effective masses", "method": {"name": "r²SCAN without spin–orbit coupling or phonons, as the bare bands' conductivity masses, averaged over each edge's carriers at 300 K", "program": "The DFT code and BoltzTraP2 26.3.1", "known_error": "Our tests don't cover masses that fail their checks, or that are from a gap under 0.1 eV."}, "notes": ["Carrier masses, by BoltzTraP2 on the DFT code's bands in r²SCAN without spin–orbit coupling, whose gap is 0.06 eV. They are averaged over the carriers in all of a band edge's valleys at 300 K, with one relaxation time. Below, k is in the reciprocal axes of the conventional cell. The figures in these notes are only a guide, and aren't given as values.", "In reality an actinide's 5f bands are much changed by spin–orbit coupling and by correlation, which are left out, so the figures for any edge that is made of them are only a rough guide.", "The remaining notes are on the crystal's structure and ground state.", "Nearly all the compounds of Am from which the hull is built are copies of like elements' compounds, so a missing competing phase is likelier than usual.", "A partly filled 5f shell has several states in r²SCAN, and a calculation can end in one that is up to 0.1 eV per atom above the lowest, with another gap and another ranking of the magnetic orders. In our tests against measurement, r²SCAN bound trivalent americium too weakly, by about 0.8 eV for each Am atom, and tetravalent by 0.4. So it can make americium divalent where it really isn't.", "The ground state's moments on americium are the spins alone, without the orbital moments that spin–orbit coupling brings. In trivalent americium, the usual kind, the orbital moment cancels the spin, so americium may really have no moment.", "r²SCAN puts the filled 5f levels of americium too high and the empty ones too low, so the real gap may be much wider than r²SCAN's, as it was by 1.5 to 2 eV in our tests of three dioxides.", "r²SCAN can choose the wrong magnetic order, or give one to a crystal that really has none."], "caution": "Some of these results are doubtful; see the notes after them.", "values": {"electron_mass_mₑ": null, "hole_mass_mₑ": null}, "structure": {"cell": {"a": 5.34, "b": 7.491, "c": 5.374}, "sites": [["La", "2a", 0, 0, 0], ["Al", "4d", 0, 0.25, 0.5001], ["Am", "2b", 0, 0.5, 0.9957], ["O", "2a", 0, 0, 0.5468], ["O", "2b", 0, 0.5, 0.4455], ["O", "8e", 0.2468, 0.2765, 0.7536]], "relaxed_in": "r²SCAN", "starting_structure": "a guess, made by putting other elements into another crystal's structure, with its cell estimated from like compounds, by learned potentials and a fit to DFT's volumes"}, "ground_state": {"method": "r²SCAN", "program": "dft", "energy_above_hull_meV_per_atom": 12, "magnetic_order": "ferromagnetic"}, "notes_on_the_results": {"notes": ["Electrons, whose edge lies at the zone-boundary point k = (0, 1, 0): 1.91 mₑ along b, 5.24 along c and 5.33 along a, with a harmonic mean of 3.32. Their density-of-states mass, that of one band with both spins which would hold as many carriers as all their valleys do, is 2.38 mₑ. At the edge's own wavevector, the next band of its spin lies 3.73 eV higher. Among the states within 0.1 eV of the edge, that vertical distance falls to about 3.51 eV. The other spin's edge lies about 2.73 eV higher.", "Holes, whose edge lies at a point near k = (0.1, 0, 0): 1.42 mₑ along c, 2.47 along b and 4.27 along a, with a harmonic mean of 2.23. Their density-of-states mass, that of one band with both spins which would hold as many carriers as all their valleys do, is 1.91 mₑ. At the edge's own wavevector, the next band of its spin lies 0.13 eV lower. Among the states within 0.1 eV of the edge, that vertical distance falls to zero. The other spin's edge lies about 1.77 eV lower.", "With a gap under 0.1 eV the masses are unsure, since a slight error in the levels could close it, or change a light mass greatly."]}, "run_times": {"this_property": ["r²SCAN single point with band energies, 6 runs (10 atoms, 1,024 k-points, spin-polarised): from 24 s (bands at 1 k-point) to 2.4 min (bands at 112 k-points) on 16 vCPUs, summing to 6.7 min.", "BoltzTraP2, band interpolation and Boltzmann transport (10 atoms, 3 bands, 448 irreducible k-points): 8 s on 4 vCPUs (Intel Xeon).", "Together these used 1.8 vCPU-hours."]}}